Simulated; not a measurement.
{"formula": "EuMgAg5", "space_group": "I-4m2", "property": "relaxed structure and formation energy", "method": {"name": "r²SCAN", "program": "dft", "known_error": "On alloys and other crystals with few anions or none in our tests, it missed measured formation enthalpies by 0.05 eV per atom and volumes by 1.5% on average. Its competing phases and elements may have used any of our builds. Put on one zero, their energies agreed within 0.13 meV per atom in nine of ten, but about one magnetic run in fifty ended in another state."}, "notes": ["A learned potential took the relaxation's first steps, and DFT finished it. No distortion of lower symmetry was looked for, except any that an order of spins or orbitals brings, so the crystal may be unstable against one.", "The hull is built from a list of measured and predicted phases of these elements, in the same method. Most of those were relaxed by a learned potential and then loosely by DFT, which in a few left the potential's cell as it was.", "In our tests the cohesive energies of 22 transition metals missed by 0.4 eV per atom on average, and a compound carries its elements' errors in proportion.", "The states at the Fermi level are averaged over about 0.1 eV.", "A label such as Ag1 counts that element's sites, in the structure's order.", "Our list of phases has no other structure of this formula, so none was compared.", "r²SCAN puts Eu's filled 4f levels too high, which narrows the gap of a compound of divalent Eu or closes it, and its volume can be 5% too small.", "r²SCAN can choose the wrong magnetic order in a metal."], "caution": "Some of these results are doubtful; see the notes after them.", "structure": {"cell": {"a": 7.21, "c": 5.452}, "sites": [["Eu", "2a", 0, 0, 0], ["Mg", "2c", 0, 0.5, 0.25], ["Ag", "2d", 0, 0.5, 0.75], ["Ag", "8g", 0.3059, 0.3059, 0]], "relaxed_in": "r²SCAN", "before_relaxation": {"source": "a calculated one, made by putting other elements into a structure from the Materials Project or the Crystallography Open Database and relaxing it with the learned potential PET-OMat", "space_group": "I-4m2", "cell": {"a": 7.28, "c": 5.477}, "sites": [["Eu", "2a", 0, 0, 0], ["Mg", "2c", 0, 0.5, 0.25], ["Ag", "2d", 0, 0.5, 0.75], ["Ag", "8g", 0.3057, 0.3057, 0]]}}, "values": {"formation_energy_eV_per_atom": -0.211, "energy_above_hull_meV_per_atom": 0, "cohesive_energy_eV_per_atom": 2.82, "band_gap_eV": 0.0, "states_at_fermi_level_per_eV_per_atom": 0.47, "unenhanced_sommerfeld_coefficient_mJ_per_K2_per_mol_of_atoms": 1.11, "density_g_per_cm3": 8.39, "volume_Å3_per_atom": 20.24, "magnetic_order": "ferromagnetic", "kind_of_order_is_decided_in_this_method": false, "net_moment_μB_per_formula_unit": 7.18, "dimensions_of_bonding": 3, "is_polar": false, "nearest_neighbours_Å": {"Mg–Ag": 2.73, "Ag–Ag": 2.8, "Eu–Ag": 3.12}, "neighbours": {"Eu": "12 Ag (4 at 3.12 and 8 at 3.37 Å)", "Mg": "10 Ag (2 at 2.73 and 8 at 2.95 Å)", "Ag1": "2 Mg at 2.73 Å and 8 Ag at 2.95 Å", "Ag2": "6 Ag (2 at 2.80 and 4 at 2.95 Å), 2 Mg at 2.95 Å and 3 Eu (1 at 3.12 and 2 at 3.37 Å)"}, "shortest_distances_of_other_pairs_Å": {"Eu–Mg": 3.85}, "lowest_mixture_of_other_formulas": [{"formula": "MgAg3", "space_group": "Cmcm", "share_of_atoms": 0.571, "formation_energy_eV_per_atom": -0.13, "structure_is_by_analogy": true}, {"formula": "EuAg2", "space_group": "Imma", "share_of_atoms": 0.429, "formation_energy_eV_per_atom": -0.3, "structure_is_from": "the Materials Project"}], "energy_above_that_mixture_meV_per_atom": -8}, "notes_on_the_results": {"notes": ["The formation energy is relative to distorted bcc Eu (antiferromagnetic in r²SCAN), hcp Mg and fcc Ag.", "The relaxed crystal is itself among the listed phases, one built by analogy with a form of EuAu₅Cd.", "The magnetic order is undecided, since the lowest states are too close to rank with confidence."]}, "run_times": {"relaxation_and_ground_state": ["The learned potential PET-OMat, first guess at the structure, which DFT may not use (7 atoms): 13 s on 4 vCPUs (AMD EPYC).", "r²SCAN single point, 5 runs (spin-polarised): from 19 s (7 atoms, 96 k-points) to 94 s (7 atoms, 9×9×9 k-mesh) on 4 vCPUs (Intel Xeon), summing to 4.7 min.", "r²SCAN single point, 5 runs (spin-polarised): from 20 s (14 atoms, 128 k-points, light settings) to 62 s (14 atoms, 320 k-points) on 16 vCPUs (Intel Xeon), summing to 2.9 min.", "r²SCAN relaxation, 4 runs (spin-polarised, 4 steps): from 18 s (7 atoms, 256 k-points) to 3.5 min (14 atoms, 320 k-points) on 16 vCPUs (Intel Xeon), summing to 4.6 min.", "r²SCAN single point with band energies (7 atoms, 640 k-points, bands at 150 k-points, spin-polarised): 35 s on 16 vCPUs (Intel Xeon).", "Together these used 2.5 vCPU-hours."]}}